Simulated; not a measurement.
{"formula": "CdCl2", "space_group": "R-3m", "property": "the electronic and static permittivities, Born charges and optical vibrations at Γ", "method": {"name": "the dielectric response, starting from the crystal as relaxed in r²SCAN+rVV10", "program": "our DFT code", "run_in": "r²SCAN+rVV10", "as_run": ["Our DFT code calculated the response to a field by perturbation theory in r²SCAN, and the vibrations at Γ from displacements in r²SCAN+rVV10, for the relaxed crystal."], "by_quantity": ["birefringence: r²SCAN, of the electrons alone, at long wavelengths; in size", "electronic permittivity: r²SCAN", "refractive index: r²SCAN, of the electrons alone, at long wavelengths"], "in_general": "Perturbation theory gives the electronic permittivity and, except in most magnets, the Born charges. Where it can't take the ground state's functional, another stands in. Harmonic vibrations give the ions' part. Against measurements, r²SCAN's electronic permittivity was typically 5% off (HSE06's 2%), at worst 31% high or 66% low, and the top frequency 3%. Across 120 crystals, r²SCAN's static permittivity was typically 4% off below 20, and 21% above. Our DFT code gives the electrons' response and force constants. A repeat uses VASP. Our own scripts take slopes where runs give only forces or Berry phases, impose symmetry and sum rules, find the modes, and apply Gonze and Lee's formulas."}, "notes": ["Our DFT code calculated the response to a field by perturbation theory in r²SCAN, and the vibrations at Γ from displacements in r²SCAN+rVV10, for the relaxed crystal."], "structure": {"cell": {"a": 3.833, "c": 17.451}, "sites": [["Cd", "3a", 0, 0, 0], ["Cl", "6c", 0, 0, 0.2511]], "relaxed_in": "r²SCAN+rVV10", "starting_structure": "a measured one from the Crystallography Open Database"}, "values": {"electronic_permittivity": "3.28 (in r²SCAN)", "static_permittivity": 6.4, "refractive_index": "1.81 (in r²SCAN)", "birefringence": "0.146 (in r²SCAN)", "lowest_optical_vibration_at_Γ_in_cm⁻¹": 136, "highest_vibration_at_Γ_without_the_longitudinal_shift_in_cm⁻¹": 233, "highest_vibration_at_Γ_with_the_longitudinal_shift_in_cm⁻¹": 238}, "notes_on_the_results": {"notes": ["Electronic permittivity ε∞, with the ions held: 3.45 in the plane of a and b and 2.93 along c, with a mean of 3.28. Well below the gap and above the vibrations, the mean gives a refractive index of 1.810, and the birefringence is 0.146, with the lower index for a field along c.", "Born charges in e, as means over directions: Cd +2.28 (principal values +1.62, +2.61 and +2.61), Cl −1.14 (principal values −1.30, −1.30 and −0.81).", "Static permittivity, with the ions free and the cell held: 7.62 in the plane of a and b and 3.86 along c, with a mean of 6.37. Of the 3.09 that the ions add to the mean, 2.78 comes from the vibration at 158 cm⁻¹ (kinetic energy 61% Cl and 39% Cd) and 0.31 from that at 208 cm⁻¹ (61% Cl and 39% Cd). The polar vibrations' mean frequency, weighted by what each adds and taken over inverse squares, is 162 cm⁻¹.", "Optical vibrations at Γ, without the longitudinal shift, in cm⁻¹: 136 (×2), 158* (×2), 208*, 233. Those marked * are infrared-active. The lowest one's kinetic energy is 100% Cl, and the highest one's 100% Cl. With the field that a long polar wave brings, the highest frequency in any direction is 238 cm⁻¹, and that vibration's kinetic energy is 61% Cl and 39% Cd."]}, "run_times": {"this_calculation": ["Our DFT code, r²SCAN+rVV10 finite-difference Γ-point phonons with their ground state (3 atoms, 196 k-points): 39 s on 4 vCPUs (AMD EPYC).", "Our DFT code, r²SCAN DFPT permittivity and Born charges with their ground state (3 atoms, 196 k-points, 256-point k-mesh for the field's response in a reduced basis): 68 s on 4 vCPUs (AMD EPYC).", "Together these used 7.1 vCPU-minutes."]}}